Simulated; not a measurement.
{"formula": "CaO2", "space_group": "Immm", "property": "band gap", "method": {"name": "HSE06, without phonons or spin–orbit coupling, but for the values that name the coupling", "program": "dft"}, "notes": ["HSE06's band edges were sought on its k-mesh, at points where the ground state's bands lie at or near their edges, and where its own levels pointed to a narrower gap. So a place that symmetry doesn't fix is usually taken from those bands, and is only rough.", "Coordinates of k are in the reciprocal axes of the conventional cell."], "structure": {"cell": {"a": 3.995, "b": 4.177, "c": 4.564}, "sites": [["Ca", "2a", 0, 0, 0], ["O", "4h", 0, 0.1785, 0.5]], "relaxed_in": "r²SCAN", "starting_structure": "a calculated one from the Alexandria database"}, "values": {"band_gap_eV": 4.13, "gap_type": "indirect", "valence_top_at": "zone-boundary point k = (0.5, 0, 0.5)", "conduction_bottom_at": "near k = (0, 0.51, 0)", "least_direct_gap_eV": 4.65, "least_direct_gap_at": "near k = (0, 0.53, 0)", "band_gap_with_spin_orbit_eV": 4.13}, "ground_state": {"method": "r²SCAN", "program": "dft", "energy_above_hull_meV_per_atom": 21, "band_gap_eV": 2.57, "magnetic_order": "none"}, "notes_on_the_results": {"notes": ["Spin–orbit coupling doesn't change the gap in r²SCAN on this structure, and so is taken not to change HSE06's.", "The remaining notes are on the crystal's structure and ground state.", "The crystal lies 21 meV per atom above another structure of this formula, one from OQMD in space group C2/c."], "on_the_method": {"known_error": "In our tests on crystals other than halides to which it gave 4 to 6 eV, HSE06 missed 14 measured band gaps by 0.4 eV on average, nearly always too narrow, and 28 edges of absorption by as much, either way."}}, "run_times": {"this_property": ["HSE06 single point with band energies (3 atoms, 6×6×6 k-mesh, bands at 3 k-points): 7 s on 16 vCPUs (AMD EPYC).", "r²SCAN+SOC single point with band energies (3 atoms, 6×6×6 k-mesh, with a search for the band edges over many further k-points): 9 s on 4 vCPUs (AMD EPYC).", "Together these used 2.5 vCPU-minutes.", "Of these, the runs added for a study of the band edges with spin–orbit coupling (methods run: r²SCAN+SOC) used 36 vCPU-seconds.", "A calculation may also rest on runs that weren't added for it."]}}